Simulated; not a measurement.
{"formula": "Hf8C4N", "space_group": "R-3m", "property": "orbital make-up of the electronic states", "method": {"name": "r²SCAN, with Löwdin's projections of the states", "program": "our DFT code", "known_error": "In our tests on 61 crystals, our DFT code and VASP agreed within 0.05 eV on a centre and 1 point on a share nine times in ten, but another choice of orbitals often changes a share by 10 to 60% of itself, and typically moves a centre by 0.1 eV, or by 0.3 for an early metal's d and 0.7 for a metal's p."}, "notes": ["Our DFT code projects the states on free atoms' orbitals, made orthogonal by Löwdin's method, and our own script averages over energy, so counts and shares are approximate.", "A shell's centre is the mean energy of the middle 80% of its filled states, over all its element's atoms, and its marks are the means around their 10% and 90% points. Its count includes its share of the bonds, so a formally empty shell has one too.", "What a shell has below the lowest energy that is counted, as in the 2s bands of N, O and F, is left out, so its count can be short.", "Energies are from the Fermi level, and states are counted down to −12 eV. A shell may have gaps between its marks, so its centre is a mean and needn't be a level. Weight in a distant band can pull a mark far out, and the centre too.", "Densities of states are of both spins, and are converged to about 5%, except beside narrow peaks and in dips. Those at the Fermi level are averaged over about 0.1 eV, so beside a steep edge they take in its tail.", "The rest of the states lies in shells that aren't named, such as most elements' outer s, or in no orbital, as between the atoms. Most metals' empty p shells aren't projected on, so their neighbours' counts and shares take in part of that weight.", "These states are calculated without spin–orbit coupling, which would split Hf 5d."], "values": {"filled_shells": {"Hf 5d": {"electrons_per_atom": 2.8, "centre_eV": -2.86, "lower_mark_eV": -7.4, "upper_mark_eV": -0.5}, "C 2p": {"electrons_per_atom": 3.3, "centre_eV": -3.7, "lower_mark_eV": -5.5, "upper_mark_eV": -2.2}, "N 2p": {"electrons_per_atom": 4.2, "centre_eV": -4.84, "lower_mark_eV": -6.4, "upper_mark_eV": -2.7}}, "states_at_the_fermi_level_per_eV_per_atom": 0.41, "mean_states_per_eV_per_atom_in_ranges_from_the_fermi_level": {"−1.5 to 0 eV": 0.42, "−0.3 to 0 eV": 0.41, "0 to 0.3 eV": 0.55, "0 to 1.5 eV": 0.42}, "shares_at_the_fermi_level_percent": {"Hf 5d": 85, "C 2p": 5, "N 2p": 2, "the rest": 8}, "states_at_the_fermi_level_per_eV_per_atom_of_its_element": {"Hf 5d": 0.57, "C 2p": 0.064, "N 2p": 0.11}}, "structure": {"cell": {"a": 3.267, "c": 63.117}, "sites": [["Hf", "6c", 0, 0, 0.062], ["Hf", "6c", 0, 0, 0.1884], ["Hf", "6c", 0, 0, 0.312], ["Hf", "6c", 0, 0, 0.4387], ["C", "6c", 0, 0, 0.1251], ["C", "6c", 0, 0, 0.3751], ["N", "3a", 0, 0, 0]], "relaxed_in": "r²SCAN", "starting_structure": "a calculated one, made by putting other elements into a structure from the Materials Project or the Crystallography Open Database and relaxing it with the learned potential PET-OMat"}, "ground_state": {"method": "r²SCAN", "program": "our DFT code", "energy_above_hull_meV_per_atom": 50, "magnetic_order": "none"}, "notes_on_the_results": {"notes": ["Within 1.5 eV of the Fermi level the density of states, per eV and atom and averaged over about 0.1 eV, is highest (0.67) at +0.40 eV. It stays above half of that from −0.08 to +0.83 eV. Within 1.5 eV of the Fermi level it is lowest (0.22) at +1.10 eV.", "The remaining notes are on the crystal's structure and ground state.", "Another structure of this formula, one from Alexandria in space group R-3m too but with its atoms arranged differently, lies 40 meV per atom below the crystal."]}, "run_times": {"this_property": ["Our DFT code, r²SCAN single point with density of states (13 atoms, 13×13×13 k-mesh, 23×23×23 k-mesh for the density of states): 2.7 min on 16 vCPUs (AMD EPYC)."]}}